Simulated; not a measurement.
{"series": "Rh(acac)2* + O* → Rh(acac)* + CH3C(O)2CHC(CH3)O* (acac is acetylacetonate, C5H7O2), on the clean faces of conductors", "what_changes": "the face", "about": "These values are gathered from the members' own records, and the series may have further members that aren't given here. A pair of members is compared in the methods that have both. The methods disagree on it if two put it in opposite orders, each by more than any stated margin, and it's otherwise too close to tell if one is within that margin. Signs are counted likewise. A percentage is null where the mean size is within the margin. Agreement between methods doesn't show that they're right.", "quantities": [{"quantity": "the reaction's energy, in eV", "methods_and_checks": ["Plane-wave PAW DFT. rev-vdW-DF2 made the structures and vibrations, from starts that learned potentials proposed, and r²SCAN+rVV10, optB88-vdW and RPBE are single points on those structures. optB88-vdW is close kin to rev-vdW-DF2, so their agreement shows little, and RPBE has no dispersion, so it binds large fragments too weakly. A star marks what is adsorbed. Each fragment is alone in its cell on a clean face, where a film that grows is crowded and rough. Energies are electronic, with no zero-point energy unless they say so. Against 9 binding energies of H, O and small molecules on Ru, Rh and Ir, derived from measurements, the mean absolute error was 0.33 eV (29% of the mean size) in rev-vdW-DF2, 0.49 (43%) in r²SCAN+rVV10, 0.33 (29%) in optB88-vdW and 0.29 (25%) in RPBE. In rev-vdW-DF2, all of them were too strong. RPBE's error is mostly that of NH₃ and two alkanes, which it binds too weakly or not at all. In rev-vdW-DF2, 7 differences between them of over 0.2 eV (0.61 on average) were 25% off, and 100% had the right sign. So rev-vdW-DF2 missed our pass mark (0.2 eV and 25%, with differences under 50% off and 85% right in sign). Trends between faces are barely tested. No measured case had a halogen, a precursor or a large ligand, or was on Mo or a compound. In all 26 whole reactions that were checked against tabulated enthalpies (of metal halides, carbonyls and RuO₄), all four methods put the way from the gaseous precursor to the film too far uphill, by a mean 1.6 to 1.9 eV a molecule (47% to 57% of the mean size). Their spread doesn't show this error, and how it's shared among the steps is unknown."], "members": [{"member": "Rh(100)", "rev-vdW-DF2": 0.39, "r²SCAN+rVV10": 0.48, "optB88-vdW": 0.48, "RPBE": 0.19}, {"member": "Rh(111)", "rev-vdW-DF2": 1.7, "r²SCAN+rVV10": 1.96, "optB88-vdW": 1.65, "RPBE": 0.95}, {"member": "Rh(211)", "rev-vdW-DF2": 0.52, "r²SCAN+rVV10": 0.29, "optB88-vdW": 0.63, "RPBE": 1.17}], "agreement": {"margin": 0.05, "all methods but RPBE": {"on_each_member's_sign": {"agree": 3, "disagree": 0}, "on_each_pair's_order": {"agree": 2, "disagree": 1}}, "all methods": {"on_each_member's_sign": {"agree": 3, "disagree": 0}, "on_each_pair's_order": {"agree": 1, "disagree": 2}}, "r²SCAN+rVV10 against rev-vdW-DF2": {"on_each_member's_sign": {"agree": 3, "disagree": 0}, "on_each_pair's_order": {"agree": 2, "disagree": 1}, "mean_difference": 0.04, "mean_absolute_difference_as_percent_of_the_mean_size": 22.2, "mean_absolute_difference_in_changes_between_members_as_percent_of_their_mean_size": 37.4}, "optB88-vdW against rev-vdW-DF2": {"on_each_member's_sign": {"agree": 3, "disagree": 0}, "on_each_pair's_order": {"agree": 3, "disagree": 0}, "mean_difference": 0.05, "mean_absolute_difference_as_percent_of_the_mean_size": 9.6, "mean_absolute_difference_in_changes_between_members_as_percent_of_their_mean_size": 12.2}, "RPBE against rev-vdW-DF2": {"on_each_member's_sign": {"agree": 3, "disagree": 0}, "on_each_pair's_order": {"agree": 2, "disagree": 1}, "mean_difference": -0.1, "mean_absolute_difference_as_percent_of_the_mean_size": 61.3, "mean_absolute_difference_in_changes_between_members_as_percent_of_their_mean_size": 106.9}}}, {"quantity": "the barrier, as the rise from the reactants to the highest of them, the top and the products, in eV", "methods_and_checks": ["Plane-wave PAW DFT. rev-vdW-DF2 made the structures and vibrations, from starts that learned potentials proposed, and r²SCAN+rVV10, optB88-vdW and RPBE are single points on those structures. optB88-vdW is close kin to rev-vdW-DF2, so their agreement shows little, and RPBE has no dispersion, so it binds large fragments too weakly. A star marks what is adsorbed. Each fragment is alone in its cell on a clean face, where a film that grows is crowded and rough. Energies are electronic, with no zero-point energy unless they say so. Against 15 barriers of small molecules on Ru, Rh, Ir and NiAl, derived from measurements (three are those of functionals that match molecular beams, one of them RPBE), the mean absolute error was 0.41 eV (46% of the mean size) in rev-vdW-DF2, 0.50 (55%) in r²SCAN+rVV10, 0.35 (39%) in optB88-vdW and 0.16 (18%) in RPBE. On average rev-vdW-DF2 put the 7 from the gas 0.56 eV (77%) too low, the 5 splittings on the surface 0.29 eV (31%) too low and the 3 recombinations 0.28 eV (22%) too high. In rev-vdW-DF2, 29 differences between them of over 0.2 eV (0.87 on average) were 58% off, and 86% had the right sign. So rev-vdW-DF2 missed our pass mark (0.2 eV and 25%, with differences under 50% off and 85% right in sign). RPBE met it. Trends between faces are barely tested. No measured case had a halogen, a precursor or a large ligand, or was on Mo or a silicide. In all 26 whole reactions that were checked against tabulated enthalpies (of metal halides, carbonyls and RuO₄), all four methods put the way from the gaseous precursor to the film too far uphill, by a mean 1.6 to 1.9 eV a molecule (47% to 57% of the mean size). Their spread doesn't show this error, and how it's shared among the steps is unknown."], "members": [{"member": "Rh(100)", "r²SCAN+rVV10": 2.06, "optB88-vdW": 1.79, "RPBE": 1.13}, {"member": "Rh(111)", "r²SCAN+rVV10": 2.55, "optB88-vdW": 2.2, "RPBE": 1.89}, {"member": "Rh(211)", "note": "Further bonds part past its top.", "r²SCAN+rVV10": 2.02, "optB88-vdW": 1.89, "RPBE": 1.77}]}]}